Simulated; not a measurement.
{"formula": "KCuPaTe3", "space_group": "Cmcm", "property": "magnetic ordering temperature, exchange couplings and magnons", "method": {"name": "r²SCAN linear response, with a classical Monte Carlo", "program": "The DFT code and UppASD 6.0.2", "known_error": "Our tests had too few crystals with such spins to give its error."}, "notes": ["The spins are turned slightly, with all the electrons free to relax, and the energy is mapped on E = −Σ J e·e over pairs of unit vectors, so a positive J favours parallel spins.", "The response is on a k-mesh of 40 points, with 252 empty bands and a smearing of 0.05 eV.", "The Curie–Weiss temperature is much rougher than an ordering temperature, and can have the wrong sign where couplings compete.", "With the same couplings, quantum spins S would have mean-field and Curie–Weiss temperatures (S + 1)/S times as large as these classical ones.", "The remaining notes are on the crystal's structure and ground state.", "Few compounds of Pa have been made, so a missing competing phase is likelier than usual.", "A partly filled 5f shell has several states in r²SCAN, and a calculation can end in one that is up to 0.1 eV per atom above the lowest, with another gap and another ranking of the magnetic orders.", "With moments on an open 5f shell, the gap in r²SCAN+rVV10 was typically one to two thirds of HSE06's in our tests, both without spin–orbit coupling, which may narrow them.", "With spin–orbit coupling a gap in r²SCAN+rVV10 is usually too narrow, so it needn't be nearer the real one than the gap without.", "r²SCAN+rVV10 can choose the wrong magnetic order, or give one to a crystal that really has none."], "caution": "Some of these results are doubtful; see the notes after them.", "structure": {"cell": {"a": 4.368, "b": 15.289, "c": 11.462}, "sites": [["K", "4c", 0, 0.2518, 0.25], ["Cu", "4c", 0, 0.5314, 0.25], ["Pa", "4a", 0, 0, 0], ["Te", "4c", 0, 0.9302, 0.25], ["Te", "8f", 0, 0.3664, 0.566]], "relaxed_in": "r²SCAN+rVV10", "starting_structure": "a calculated one from the Alexandria database"}, "values": {"neel_temperature_K": null}, "ground_state": {"method": "r²SCAN+rVV10", "program": "dft", "energy_above_hull_meV_per_atom": 0, "magnetic_order": "antiferromagnetic"}, "notes_on_the_results": {"notes": ["Because of the f moments of Pa, none of the figures below is given as a value.", "In this calculation it is an insulator. Its spins are Pa 1.03 μB, with what they induce around them. Spin–orbit coupling is left out, and the functional describes the f moments of Pa badly, so what follows may be far from the truth.", "The chief couplings in meV, each with the first atom's number of such neighbours and how their spins lie: Pa–Pa −1.72 (2 at 4.37 Å, opposed), −1.51 (2 at 5.73 Å, opposed), +0.07 (4 at 7.21 Å, parallel), −0.34 (2 at 8.74 Å, parallel), −0.04 (4 at 10.07 Å, half opposed). They are chosen by strength, number and nearness, and the strongest left out is Pa–Pa −0.11 (2 at 11.46 Å, parallel).", "All of one atom's couplings add up to: Pa +6.12 meV. In such a sum each counts as positive where it favours this order. The model fades them out between 7 and 14 Å, and each sum is of the faded ones, though the chief couplings are given whole. In the model, parallel spins lie 6.5 meV per spin above this order, with the structure held.", "This order isn't quite stable in the model, but cooling it in UppASD finds nothing that is lower by a thousandth of its energy.", "In a classical Monte Carlo (UppASD) it orders at 9.2 K, against 24 K in mean field. In two directions or three the order has next to no stiffness against a slow twist, since its couplings are weak there, or cancel. The Monte Carlo's figure then rests on what little holds the order together, and on the shape of the sample that was simulated, so it isn't given as a value. Whether and where the real crystal orders would also depend on quantum fluctuations and on the anisotropy, which is left out. The Curie–Weiss temperature is −27 K for these classical spins.", "Magnons, by UppASD's linear spin-wave theory without anisotropy: their band is 14 meV wide, and long waves travel at 7.5 km/s in the fastest direction. The long waves' speed in the slowest direction couldn't be settled.", "In our tests this response put near neighbours' couplings up to about 4 meV too far in favour of the order that it started from. With couplings as weak as these, that can decide whether the order is stable, and raise its temperature and its magnons' energies and speeds.", "The remaining notes are on the crystal's structure and ground state.", "The ground state's moments on protactinium are the spins alone, without the orbital moments that spin–orbit coupling brings. The real moments on protactinium, and their order, may be quite different, or they may vanish.", "The ground state's band edges weren't searched for again with spin–orbit coupling, so its gap with that may be too wide."]}, "run_times": {"this_property": ["r²SCAN single point (24 atoms, 20 k-points, spin-polarised, light settings): 38 s on 16 vCPUs (Intel Xeon).", "r²SCAN single point with exchange couplings (24 atoms, 40 k-points, spin-polarised): 19 min on 32 vCPUs (Intel Xeon).", "UppASD, classical Heisenberg Monte Carlo temperature scan with the model's ground state and spin waves (4 spins and 116 couplings per cell, supercells of some thousands of spins): 40 s on 16 vCPUs (AMD EPYC).", "Together these used 11 vCPU-hours."]}}